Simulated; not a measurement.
{"formula": "ZnO", "space_group": "P6_3mc", "property": "point defect", "of": {"defect": "interstitial B"}, "method": {"name": "HSE06 supercell at one k-point, with the atoms relaxed from where r²SCAN left them after a search in PBEsol, and corrected for its size, with r²SCAN's changes of energy in a larger supercell of 140 atoms", "program": "VASP 6.6.1, with our DFT code for the band gap and the permittivities, and pydefect 0.10.1 for the correction", "known_error": "This sort of defect wasn't checked systematically, but donors' levels deeper than 0.1 eV were 0.3 eV from measured ones on average, and anion vacancies' 0.5 eV; those tests had no larger supercell and no relaxation in the hybrid. This method failed a later check on impurities of many sorts, though it would have passed without the cases in Ge. It missed 11 of 52 measured levels, and we allowed at most a fifth. With each missed one put at a band edge, it was off by 17% of the gap on average, and a guess of mid-gap by 24%. That leaves out 54 more, which it hadn't settled or hadn't been run for. Of the 33 in hosts other than Ge it missed 2, and was off by 9%, against that guess's 24%."}, "notes": ["Charges from +3 to +1 were calculated, in a supercell of 72 atoms whose images lie 9.7 Å apart. There, at one mean-value k-point, away from Γ, VASP relaxed five defect structures with PBEsol, and then, with r²SCAN, the best at each charge that the defect held. A relaxation stops, often at its first step in the second functional, once it is predicted to gain under 4 meV more in the first or 8 meV in the second, and that gain is counted. One that runs out of steps may have up to 50 meV left. The size correction (after Kumagai and Oba) uses a static permittivity of 8.8 to 9.7 by axis.", "Only the nearest neighbours are listed, so longer bonds may be left out.", "The remaining notes are on the crystal's structure and ground state.", "The gap of an oxide of Zn, Cd, In or tetravalent Sn in r²SCAN is often half the real one."], "caution": "Some of these results are doubtful; see the notes after them.", "structure": {"cell": {"a": 3.235, "c": 5.212}, "sites": [["Zn", "2b", "1/3", "2/3", 0], ["O", "2b", "1/3", "2/3", 0.3795]], "relaxed_in": "r²SCAN", "starting_structure": "a measured one from the Crystallography Open Database"}, "values": {"host_band_gap_eV": 2.53, "stable_charges": null, "transition_levels": [{"charges": "+3/+2", "above_valence_band_eV": null, "below_conduction_band_eV": null}, {"charges": "+2/+1", "above_valence_band_eV": null, "below_conduction_band_eV": null}, {"charges": "+1/0", "above_valence_band_eV": null, "below_conduction_band_eV": null}]}, "ground_state": {"method": "r²SCAN", "program": "our DFT code", "energy_above_hull_meV_per_atom": 0, "magnetic_order": "none"}, "notes_on_the_results": {"notes": ["VASP then relaxed the perfect cell and two of the defect's structures in HSE06, on the same lattice. The perfect cell's atoms hardly moved. The valence-band top is the perfect cell's highest level, moved by r²SCAN's step from its k-point to the true top, and the gap of 2.5 eV is HSE06's by our DFT code.", "With r²SCAN, VASP also relaxed the states that are stable or nearly so in a larger supercell, of 140 atoms whose images lie 12.4 Å apart, and corrected them likewise. That changed their energies by −0.49 eV at +3. HSE06 wasn't run in that cell, and its energies at those charges are given the same changes.", "As the Fermi level rises through the gap, the defect's charge seems to go from +3 to +2, then +1, then 0. (+3/+2) isn't settled: at a charge of +2, no state was found that holds its electron, but with a calculated band mass of 0.2 free-electron masses that would be bound too tightly for a hydrogen-like model. (+2/+1) isn't settled: at a charge of +2, no state was found that holds its electron, but with a calculated band mass of 0.2 free-electron masses that would be bound too tightly for a hydrogen-like model. (+1/0) isn't settled: at a charge of +1, a further electron may well be held like the one before it, but this method can't show by how much. It isn't known whether the defect can turn negative.", "Counting from the valence-band top, the study from r²SCAN's energies, in the same gap, has (+3/+2) not settled; (+2/+1) not settled; (+1/0) not settled. Not all of that study's levels are settled.", "At a charge of +3, it has 3 O at 1.39 Å.", "The defect's own relaxation in HSE06 gained 0.02 eV at +3 and 0.02 eV at +2.", "These further numbers aren't settled. By HSE06's own states, at +3 and +2, (+3/+2) lies 0.07 eV inside the conduction band. The energy of so spread an electron depends on the cell. At its one k-point, the perfect crystal's lowest empty level lies 0.88 eV above the conduction-band bottom, and the electron gains up to 0.15 eV by exchange with itself.", "HSE06 often makes so wide a gap too narrow, by a few tenths of an eV or, in the widest, by over 2 eV, so levels may lie further from one edge or both than is given, and one just inside the true gap may be missed.", "This defect has settled charges or levels only in r²SCAN, so no other functional confirms them. The defect wasn't calculated in DD-RSH-CAM.", "Across a series of dopants between the atoms in this crystal, r²SCAN and HSE06 agree on the trend of the levels that both give as values. Among 7 dopants, 15 pairs of those levels have the same charges and lie at least 5% of the gap apart in some functional, and both put 15 of these pairs in the same order. That leaves out any level that one of them doesn't settle, on which they may agree less. On whether a dopant can turn positive, negative, both or neither anywhere in the gap, they agree for 7 of the 7 whose stable charges both give. DD-RSH-CAM has too few of those levels to be compared."]}, "run_times": {"this_property": ["Our DFT code, r²SCAN single point (4 atoms, 245 k-points): 4 s on 4 vCPUs (Intel Xeon Platinum 8488C).", "Our DFT code, HSE06 single point with band energies (4 atoms, 405 k-points, bands at 1 k-point): 16 s on 16 vCPUs (AMD EPYC).", "Our DFT code, r²SCAN single point with band energies (4 atoms, 486 k-points, bands at 4 k-points): 6 s on 4 vCPUs (Intel Xeon Platinum 8488C).", "Our DFT code, r²SCAN DFPT Γ-point phonons, permittivity and Born charges with their ground state (4 atoms, 600 k-points, further k-points of its own for the field's response): 44 s on 4 vCPUs (Intel Xeon).", "pydefect, finite-size charge corrections, 9 runs: 2 to 3 s each on 4 vCPUs, summing to 21 s.", "Its runs, timed or not, include those on the perfect crystal, and the semilocal search for the defect's structures."]}}